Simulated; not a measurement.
{"formula": "GaAl2As3", "space_group": "Cc", "property": "surface energy and band edges", "of": {"face": "(1 1 0)", "terminations": ["Ga, with As at 0.72 Å and Ga at 0.96 Å beneath it as cut", "As, with Al at 0.72 Å, As at 0.96 Å, Al at 1.68 Å, As at 1.92 Å, Al at 2.64 Å, As at 2.88 Å and Al at 3.60 Å beneath it as cut"]}, "method": {"name": "r²SCAN on a slab", "program": "dft"}, "notes": ["The cut breaks 6.3 Ga–As (2.46 Å) and 4.2 Al–As (2.46 Å) bonds per nm², for the two new faces together.", "The slab's two sides differ, so its energy and stress are their means, and any pair of numbers is in the order of the terminations.", "The slab is bare and stoichiometric. A learned potential (PET-OMat) chose its cut.", "The remaining notes are on the crystal's structure and ground state.", "The gap in r²SCAN is typically 20 to 30% too narrow, by our tests."], "caution": "Some of these results are doubtful; see the notes after them.", "values": {"mean_surface_energy_J_per_m2": null, "ionisation_energy_eV": null, "electron_affinity_eV": null}, "structure": {"cell": {"a": 6.948, "b": 12.043, "c": 6.948, "beta": 109.41}, "sites": [["Ga", "4a", 0, 0.0831, 0], ["Al", "4a", 0.0001, 0.2499, 0.4999], ["Al", "4a", 0.4993, 0.0834, 0.4999], ["As", "4a", 0.3745, 0.4166, 0.1248], ["As", "4a", 0.3749, 0.2501, 0.6251], ["As", "4a", 0.3752, 0.0834, 0.125]], "relaxed_in": "r²SCAN", "starting_structure": "a calculated one from the Alexandria database", "slab": {"atoms": 36, "thickness_A": 17.3, "surface_cell": {"a": 6.95, "b": 6.95, "gamma": 80.4}}}, "ground_state": {"method": "r²SCAN", "program": "dft", "energy_above_hull_meV_per_atom": 3, "magnetic_order": "none"}, "notes_on_the_results": {"notes": ["As cut, the slab has an electric field inside, from a polar cut or from charge that passes between its sides, and it wasn't relaxed. Another termination of this face needn't have one. Such a field tilts a slab's levels, and makes its energy depend on its thickness. So its figures are unreliable, and none is given as a value."], "on_the_method": {"known_error": "None applies, since it gives no value."}}, "run_times": {"this_property": ["The learned potential PET-OMat, first guess at the structure, which DFT may not use (12 atoms): 6 s on 4 vCPUs (AMD EPYC).", "The learned potential PET-OMat, screening and relaxations of candidate slabs, 5 runs (at most 128 atoms): from 27 s (1 face) to 4.4 min (15 faces) on 16 vCPUs, summing to 8.4 min.", "r²SCAN relaxation in a fixed cell, 4 runs (cell with vacuum): from 16 s (24 atoms, 9 k-points, 4 steps) to 91 s (108 atoms, 3 k-points, 4 steps) on 16 vCPUs (AMD EPYC), summing to 3.3 min.", "r²SCAN single point, 10 runs: from 11 s (12 atoms, 36 k-points) to 1.9 min (36 atoms, 9 k-points, cell with vacuum) on 4 vCPUs (AMD EPYC), summing to 5.8 min.", "r²SCAN single point, 19 runs: from 17 s (72 atoms, 2 k-points, cell with vacuum) to 3.7 min (72 atoms, 40 k-points, cell with vacuum) on 16 vCPUs (AMD EPYC), summing to 24 min.", "r²SCAN single point with band energies, 2 runs (cell with vacuum): 46 s (36 atoms, 9 k-points, bands at 20 k-points) and 4.6 min (108 atoms, 6 k-points, bands at 11 k-points) on 16 vCPUs (AMD EPYC).", "r²SCAN single point with band energies, 2 runs (12 atoms, bands at 1 k-point): 10 s (3×3×3 k-mesh) and 13 s (36 k-points) on 4 vCPUs (AMD EPYC).", "HSE06 single point with band energies (12 atoms, 36 k-points, bands at 1 k-point): 42 s on 16 vCPUs (Intel Xeon).", "HSE06 single point, 2 runs (cell with vacuum): 2.5 min (24 atoms, 4 k-points) and 31 min (72 atoms, 2 k-points) on 16 vCPUs (AMD EPYC).", "Together these used 20 vCPU-hours.", "These runs were for 8 cuts of its faces together."]}}